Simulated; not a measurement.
{"subject": "Diffusion of the Al interstitial along the coincidence interface of Al-terminated θ-CuAl2(001) with Ti(0001)", "series": ["Interstitials diffusing along the coincidence interface of Al-terminated θ-CuAl2(001) with Ti(0001), in which the moving element changes", "Diffusion of the Al interstitial along interfaces of CuAl2 (θ phase), in which the liner or cap changes"], "method": "Plane-wave PAW r²SCAN, at a cutoff of 450 eV, with no spin–orbit coupling, zero-point energy, tunnelling or entropy. The periodic cell has 150 sites and one defect, 8.5 Å from its images. Its size is fixed, as are the atoms at its second interface, 12.4 Å away through the CuAl2 and 9.2 Å on the other side. The perfect crystal's cell has 96 sites, and meshes that are about as dense. A learned potential proposed the defect's forms and the hops between them, some of several atoms at once, from 4.5 Å into the CuAl2, where heights are negative, to 1.0 Å beyond the interface. An optimiser of ours then relaxed on r²SCAN's forces the forms that might be lowest, and the forms and saddles of the lowest routes, aiming at 0.03 eV/Å, on 4 k-points and with a Gaussian smearing of 0.25 eV. Those runs had no spin. For some lesser hop it found only a path that stays under the route's top, and no saddle. Hops in which atoms pass from site to site in a ring round the cell, or that take an antisite about half its width from the rest of the defect, were left out. Each relaxed hop was traced from end to end, in steps that move no atom by more than about 1 Å, so a short one may have no points but its ends and its top. No frequencies were calculated. Each energy is a single point on 26 k-points, with a search for lower electronic states, extrapolated from a smearing of 0.15 eV. There the program solves a few k-points and interpolates to the rest, and the search's trials take a coarser mesh. The other methods are such single points on r²SCAN's deciding structures, on 26 k-points, scaled to their own volume of CuAl2: PBEsol (360 eV, lengths × 1.0011) and RPBE (360 eV, lengths × 1.0199). Lengths, charges and moments are r²SCAN's. A route is a chain of hops that carries the defect on without end, at least partly along the named direction, and its migration barrier is its highest point over that defect's lowest form. Forms with Al on the other element's site, beside an extra atom of that, were sought too, and a barrier counts from one if it's lowest. Hops to them weren't sought systematically, though any that turned up count, and that atom wasn't followed away. The clean interface has the crystal's composition, and a strongly bound defect may mean that a real one doesn't. Each migration barrier counts from the lowest state in its own cell, so where the interface binds the mover it can have a higher one than the crystal and still carry more.", "known_errors": "In random cases without a gap, a second search, twice as hard and on another potential, changed the easiest direction's value by 0.03 eV on average (2% of the mean value), and by over 0.1 eV in 4 of 32, and the other direction's by 0.02 eV on average (1% of the mean value), and by over 0.1 eV in 3 of 32. In tests, mostly of metals' grain boundaries, a new search in a cell of about twice the area changed the easiest direction's value by 0.15 eV on average (8% of the mean value), and by over 0.1 eV in 7 of 12, and the other direction's by 0.13 eV on average (6% of the mean value), and by over 0.1 eV in 3 of 11. One ordered boundary or interface at 0 K isn't a real one, which is more disordered and has many routes.", "lab_check": "This sort missed its lab check, of activation energies along wires' interfaces. Differences between liners or caps were off by 0.39 eV, or 128% of their measured size. Real liners and caps are often amorphous, and ours are crystals.", "clean_interface": {"method": "r²SCAN", "surface_cells_of_wire_and_partner": [3, 15], "angle_between_their_shortest_lattice_vectors_deg": 15.0, "wire_strain_percent": 0, "partner_principal_strains_percent": [0.1, -3.6], "wire_thickness_A": 12.4, "partner_thickness_A": 9.3, "wire_atoms_in_a_full_layer": 18, "wire_atoms_added_at_the_interface": 0, "wires_outer_layers": [{"atoms": 18, "spacing_from_the_partners_first_layer_A": 2.48}], "pairs_across_the_interface": {"Al-Ti": {"shortest_A": 2.63, "within_3.37_A": {"pairs_per_nm2": 43.5, "mean_A": 2.87}}, "Cu-Ti": {"shortest_A": 2.8, "within_3.5_A": {"pairs_per_nm2": 5.6, "mean_A": 2.9}}}, "work_of_separation_J_m2": 3.29, "parted_face": "The faces keep the interface's own arrangement or number of atoms, so they aren't both perfect.", "work_of_adhesion_against_a_perfect_face_J_m2": 3.26, "work_of_parting_one_layer_within_the_wire_J_m2": 2.17, "partner": "Every layer of it has distorted, by 0.51 to 0.76 Å.", "doubts": ["Some of these results are doubtful; see the notes after them."], "found_by": "learned potentials' searches over translations and the number of the wire's formula units, with the lowest forms relaxed in r²SCAN. The orientation and termination were chosen, and the interface was kept sharp.", "notes_on_the_results": {"doubts": ["It has an electronic state 0.10 eV a cell below the one in which it was relaxed."]}}, "doubts": ["Some of these results are doubtful; see the notes after them."], "in_the_perfect_crystal": [{"defect": "the Al interstitial", "searched": {"PET-MAD": {"starts": 116, "forms": 3, "paths": 292}, "r²SCAN": {"forms": 4, "paths": 1, "further_tops_looked_at": 4}}, "forms": [{"form": "A", "antisites": ["Al on Cu"], "atoms_between_sites": ["Cu"], "Al_atom_farthest_off_a_site": {"neighbours_A": {"Cu": [2.37, 2.39, 2.44], "Al": [2.65, 2.68, 2.69, 2.7, 2.71, 2.71, 2.74, 2.85]}, "next_atom_beyond_those_A": 4.1, "Voronoi_volume_A3": 13.2, "from_the_nearest_Al_site_A": 2.45}, "host_atoms_well_off_their_sites": 2, "over_the_lowest_form_eV": {"r²SCAN": 0.0}}, {"form": "B", "antisites": ["Al on Cu"], "atoms_between_sites": ["Cu"], "Al_atom_farthest_off_a_site": {"neighbours_A": {"Cu": [2.37, 2.4], "Al": [2.59, 2.64, 2.66, 2.66, 2.66, 2.68, 2.69, 2.69]}, "next_atom_beyond_those_A": 3.66, "Voronoi_volume_A3": 13.4, "from_the_nearest_Al_site_A": 2.54}, "host_atoms_well_off_their_sites": 2, "over_the_lowest_form_eV": {"r²SCAN": 0.32}}, {"form": "C", "antisites": ["Al on Cu"], "atoms_between_sites": ["Cu"], "Al_atom_farthest_off_a_site": {"neighbours_A": {"Cu": [2.37, 2.38], "Al": [2.65, 2.65, 2.66, 2.66, 2.67, 2.67, 2.68, 2.68]}, "next_atom_beyond_those_A": 4.15, "Voronoi_volume_A3": 13.3, "from_the_nearest_Al_site_A": 2.53}, "host_atoms_well_off_their_sites": 2, "over_the_lowest_form_eV": {"r²SCAN": 0.34}}, {"form": "D", "atoms_between_sites": ["Al", "Al", "Al"], "Al_atom_farthest_off_a_site": {"neighbours_A": {"Al": [2.42, 2.42, 2.47, 2.65, 2.65], "Cu": [2.63, 2.63, 2.63, 2.63]}, "next_atom_beyond_those_A": 3.32, "Voronoi_volume_A3": 14.3, "from_the_nearest_Al_site_A": 1.67}, "host_atoms_well_off_their_sites": 1, "over_the_lowest_form_eV": {"r²SCAN": 0.69}}], "main_hops": [{"hop": 1, "between_forms": ["D", "D"], "atoms_that_move_A": [["Al", 1.26], ["Al", 1.12]], "Al_at_the_top": {"neighbours_A": {"Al": [2.44, 2.46, 2.66, 2.71, 2.71], "Cu": [2.66, 2.66]}, "next_atom_beyond_those_A": 3.01, "Voronoi_volume_A3": 15.6}, "top_over_its_two_ends_eV": {"r²SCAN": [0.2, 0.2]}, "top_over_the_lowest_form_eV": {"r²SCAN": 0.89}}], "lowest_route_in_any_direction": {"hops_in_a_repeat": 2, "repeat_A": 6.0, "highest_hop": 1, "migration_barrier_eV": {"r²SCAN": 0.89, "PBEsol": 0.87, "RPBE": 0.72}}}], "at_the_interface": [{"defect": "the Al interstitial", "searched": {"PET-MAD": {"starts": 396, "forms": 23, "paths": 757}, "r²SCAN": {"forms": 16, "paths": 12, "further_tops_looked_at": 23}}, "forms": [{"form": "A", "atoms_between_sites": ["Al", "Al", "Ti"], "Al_atom_farthest_off_a_site": {"height_A": -0.94, "neighbours_A": {"Cu": [2.41, 2.63], "Al": [2.54, 2.58, 2.58, 2.67], "Ti": [2.65, 2.71, 2.84, 2.87]}, "next_atom_beyond_those_A": 3.81, "Voronoi_volume_A3": 14.2, "from_the_nearest_Al_site_A": 1.64, "moment_muB": 0.0}, "host_atoms_well_off_their_sites": 2, "over_the_lowest_form_eV": {"r²SCAN": 0.0}}, {"form": "B", "antisites": ["Al on Cu"], "atoms_between_sites": ["Al", "Cu", "Ti"], "Al_atom_farthest_off_a_site": {"height_A": -2.14, "neighbours_A": {"Cu": [2.43, 2.51], "Al": [2.63, 2.67, 2.69, 2.69, 2.7, 2.74, 2.86, 2.89], "Ti": [2.79]}, "next_atom_beyond_those_A": 3.74, "Voronoi_volume_A3": 14.3, "from_the_nearest_Al_site_A": 2.5, "moment_muB": -0.0}, "host_atoms_well_off_their_sites": 3, "over_the_lowest_form_eV": {"r²SCAN": 0.19}}, {"form": "C", "antisites": ["Al on Cu", "Cu on Al"], "atoms_between_sites": ["Al", "Al", "Ti"], "Al_atom_farthest_off_a_site": {"height_A": -2.14, "neighbours_A": {"Cu": [2.44, 2.54], "Al": [2.63, 2.66, 2.7, 2.71, 2.72, 2.74, 2.78, 3.04], "Ti": [2.81]}, "next_atom_beyond_those_A": 3.68, "Voronoi_volume_A3": 14.5, "from_the_nearest_Al_site_A": 2.53, "moment_muB": 0.0}, "host_atoms_well_off_their_sites": 4, "over_the_lowest_form_eV": {"r²SCAN": 0.22}}, {"form": "D", "antisites": ["Al on Cu", "Al on Cu", "Cu on Al"], "atoms_between_sites": ["Al", "Cu", "Ti"], "Al_atom_farthest_off_a_site": {"height_A": -2.2, "neighbours_A": {"Cu": [2.42, 2.43, 2.6], "Al": [2.64, 2.65, 2.74, 2.76, 2.78, 2.8, 2.83], "Ti": [2.86]}, "next_atom_beyond_those_A": 3.76, "Voronoi_volume_A3": 14.2, "from_the_nearest_Al_site_A": 2.35, "moment_muB": -0.0}, "host_atoms_well_off_their_sites": 5, "over_the_lowest_form_eV": {"r²SCAN": 0.72}}, {"form": "E", "antisites": ["Al on Cu"], "atoms_between_sites": ["Al", "Al", "Cu"], "Al_atom_farthest_off_a_site": {"height_A": -1.95, "neighbours_A": {"Al": [2.52, 2.66, 2.68, 2.76, 2.78, 2.81, 2.87, 2.98], "Cu": [2.59, 2.64], "Ti": [3.01, 3.25]}, "next_atom_beyond_those_A": 3.67, "Voronoi_volume_A3": 15.3, "from_the_nearest_Al_site_A": 2.23, "moment_muB": 0.0}, "host_atoms_well_off_their_sites": 3, "over_the_lowest_form_eV": {"r²SCAN": 0.82}}, {"form": "F", "antisites": ["Al on Cu", "Al on Cu"], "atoms_between_sites": ["Al", "Cu", "Cu", "Ti"], "Al_atom_farthest_off_a_site": {"height_A": -2.13, "neighbours_A": {"Cu": [2.39, 2.47, 2.49], "Al": [2.63, 2.64, 2.69, 2.7, 2.72, 2.79, 2.89], "Ti": [2.82]}, "next_atom_beyond_those_A": 3.75, "Voronoi_volume_A3": 13.8, "from_the_nearest_Al_site_A": 2.52, "moment_muB": -0.0}, "host_atoms_well_off_their_sites": 5, "over_the_lowest_form_eV": {"r²SCAN": 0.9}}, {"form": "G", "atoms_between_sites": ["Al", "Al", "Ti", "Ti"], "Al_atom_farthest_off_a_site": {"height_A": 0.15, "neighbours_A": {"Al": [2.57, 2.63, 2.99], "Ti": [2.59, 2.67, 2.69, 2.77, 2.82, 2.88], "Cu": [2.68]}, "next_atom_beyond_those_A": 3.29, "Voronoi_volume_A3": 15.3, "from_the_nearest_Al_site_A": 1.92, "moment_muB": -0.01}, "host_atoms_well_off_their_sites": 3, "over_the_lowest_form_eV": {"r²SCAN": 1.44}}, {"form": "H", "antisites": ["Al on Cu"], "atoms_between_sites": ["Al", "Al", "Al", "Al", "Cu", "Cu", "Ti"], "Al_atom_farthest_off_a_site": {"height_A": -2.1, "neighbours_A": {"Cu": [2.47, 2.5, 2.59], "Al": [2.63, 2.64, 2.69, 2.69, 2.73, 2.75, 2.92, 3.09], "Ti": [2.77]}, "next_atom_beyond_those_A": 3.66, "Voronoi_volume_A3": 14.0, "from_the_nearest_Al_site_A": 2.48, "moment_muB": 0.0}, "host_atoms_well_off_their_sites": 6, "over_the_lowest_form_eV": {"r²SCAN": 1.49}}, {"form": "I", "antisites": ["Al on Cu"], "atoms_between_sites": ["Al", "Al", "Al", "Al", "Cu", "Ti"], "Al_atom_farthest_off_a_site": {"height_A": -1.8, "neighbours_A": {"Cu": [2.51, 2.65], "Al": [2.59, 2.65, 2.67, 2.73, 2.78, 2.8, 3.18], "Ti": [2.87, 2.93]}, "next_atom_beyond_those_A": 3.39, "Voronoi_volume_A3": 15.4, "from_the_nearest_Al_site_A": 2.3, "moment_muB": 0.0}, "host_atoms_well_off_their_sites": 6, "over_the_lowest_form_eV": {"r²SCAN": 1.68}}, {"form": "J", "antisites": ["Al on Cu"], "atoms_between_sites": ["Al", "Cu", "Cu", "Ti"], "Al_atom_farthest_off_a_site": {"height_A": -2.14, "neighbours_A": {"Cu": [2.45, 2.52], "Al": [2.64, 2.72, 2.73, 2.76, 2.76, 2.78, 2.88, 2.89, 2.98], "Ti": [2.76]}, "next_atom_beyond_those_A": 3.54, "Voronoi_volume_A3": 14.5, "from_the_nearest_Al_site_A": 2.42, "moment_muB": -0.0}, "host_atoms_well_off_their_sites": 3, "over_the_lowest_form_eV": {"r²SCAN": 1.83}}, {"form": "K", "atoms_between_sites": ["Al", "Al", "Al", "Al", "Ti", "Ti", "Ti"], "Al_atom_farthest_off_a_site": {"height_A": 0.33, "neighbours_A": {"Al": [2.53, 2.65, 2.92, 3.0], "Ti": [2.59, 2.64, 2.64, 2.78, 2.79, 3.18], "Cu": [2.65]}, "next_atom_beyond_those_A": 3.53, "Voronoi_volume_A3": 15.1, "from_the_nearest_Al_site_A": 1.75, "moment_muB": -0.01}, "host_atoms_well_off_their_sites": 5, "over_the_lowest_form_eV": {"r²SCAN": 2.13}}], "main_hops": [{"hop": 1, "between_forms": ["J", "C"], "atoms_that_move_A": [["Cu", 2.47], ["Al", 2.15], ["Cu", 0.81]], "Cu_at_the_top": {"height_A": -3.11, "neighbours_A": {"Al": [2.33, 2.36, 2.37, 2.48, 2.53, 2.67, 2.92], "Cu": [2.57, 2.76, 2.87]}, "next_atom_beyond_those_A": 3.59, "Voronoi_volume_A3": 13.1, "moment_muB": -0.0}, "top_over_its_two_ends_eV": {"r²SCAN": [0.24, 1.86]}, "top_over_the_lowest_form_eV": {"r²SCAN": 2.07}}, {"hop": 2, "between_forms": ["B", "K"], "atoms_that_move_A": [["Cu", 2.63], ["Al", 2.29], ["Al", 1.61], ["Ti", 1.23], ["Ti", 1.13], ["Al", 0.89], ["Al", 0.85], ["Ti", 0.84], ["Al", 0.82]], "Cu_at_the_top": {"height_A": -2.29, "neighbours_A": {"Cu": [2.4], "Al": [2.41, 2.42, 2.49, 2.49, 2.54, 2.56, 2.61, 2.61], "Ti": [3.05]}, "next_atom_beyond_those_A": 3.97, "Voronoi_volume_A3": 12.4, "moment_muB": 0.0}, "top": "Its higher end, as no barrier was found between the two.", "top_over_its_two_ends_eV": {"r²SCAN": [1.94, 0.0]}, "top_over_the_lowest_form_eV": {"r²SCAN": 2.13}}, {"hop": 3, "between_forms": ["G", "K"], "atoms_that_move_A": [["Al", 1.48], ["Al", 1.34], ["Ti", 1.14], ["Al", 1.12], ["Al", 1.11], ["Ti", 1.05]], "Al_at_the_top": {"height_A": -0.11, "neighbours_A": {"Cu": [2.42], "Al": [2.48, 2.61, 2.73, 2.79], "Ti": [2.51, 2.58, 2.64, 2.81]}, "next_atom_beyond_those_A": 3.14, "Voronoi_volume_A3": 14.2, "moment_muB": -0.01}, "top_over_its_two_ends_eV": {"r²SCAN": [0.72, 0.03]}, "top_over_the_lowest_form_eV": {"r²SCAN": 2.16}}, {"hop": 4, "between_forms": ["I", "A"], "atoms_that_move_A": [["Al", 2.41], ["Cu", 2.16], ["Ti", 1.62], ["Al", 1.27], ["Al", 0.85]], "Al_at_the_top": {"height_A": -1.88, "neighbours_A": {"Cu": [2.35, 2.67], "Al": [2.54, 2.56, 2.66, 2.9, 2.94], "Ti": [2.8, 3.01]}, "next_atom_beyond_those_A": 3.19, "Voronoi_volume_A3": 15.9, "moment_muB": -0.0}, "top_over_its_two_ends_eV": {"r²SCAN": [0.55, 2.23]}, "top_over_the_lowest_form_eV": {"r²SCAN": 2.23}}], "lowest_route_along_[010]": {"hops_in_a_repeat": 11, "repeat_A": {"[010]": 6.0, "[-100]": 6.0}, "highest_hop": 4, "migration_barrier_eV": {"r²SCAN": 2.23, "PBEsol": 2.16, "RPBE": 1.97}}, "lowest_route_along_[-100]": {"hops_in_a_repeat": 11, "repeat_A": {"[010]": 6.0, "[-100]": 6.0}, "highest_hop": 4, "migration_barrier_eV": {"r²SCAN": 2.23, "PBEsol": 2.16, "RPBE": 1.97}}}], "result": {"in the perfect crystal": {"migration_barrier_eV": {"r²SCAN": 0.89, "PBEsol": 0.87, "RPBE": 0.72}}, "along [010]": {"migration_barrier_eV": {"r²SCAN": 2.23, "PBEsol": 2.16, "RPBE": 1.97}}, "along [-100]": {"migration_barrier_eV": {"r²SCAN": 2.23, "PBEsol": 2.16, "RPBE": 1.97}}, "segregation_energy_eV_negative_if_bound": {"r²SCAN": -2.13, "PBEsol": -2.07, "RPBE": -1.91}, "easiest_top_over_the_lowest_state_in_the_perfect_crystal_eV": {"r²SCAN": 0.1, "PBEsol": 0.08, "RPBE": 0.06}, "easiest_direction_less_the_perfect_crystal_eV": {"r²SCAN": 1.34, "PBEsol": 1.28, "RPBE": 1.25}, "agreement": "The methods agree on the sign. In r²SCAN, PBEsol and RPBE the migration barrier is higher along the interface. They span 0.09 eV, or 7% of the largest.", "with_the_segregation_energy_counted": {"about": "That difference plus the segregation energy is the change in the activation energy of the flux that this defect carries, while it's dilute and in equilibrium with the perfect crystal. A strongly bound one soon fills its sites, and then gains less. Another defect may carry more.", "easiest_direction_less_the_perfect_crystal_eV": {"r²SCAN": -0.79, "PBEsol": -0.79, "RPBE": -0.66}, "agreement": "The methods agree on the sign. In r²SCAN, PBEsol and RPBE that flux has a lower activation energy along the interface. They span 0.13 eV, or 16% of the largest."}, "log10_rates": {"about": "The common logarithm of (kT/h) exp(−E/kT), per second, with that migration barrier as E. The prefactor is assumed, and entropies and correlation are left out, so it may be off by a few powers of ten. It's for a defect that is already there.", "at_100_C": {"easiest direction": {"r²SCAN": -17.2, "PBEsol": -16.3, "RPBE": -13.7, "spread": 3.5}, "perfect crystal": {"r²SCAN": 0.9, "PBEsol": 1.1, "RPBE": 3.2, "spread": 2.3}}, "at_400_C": {"easiest direction": {"r²SCAN": -3.5, "PBEsol": -3.0, "RPBE": -1.6, "spread": 1.9}, "perfect crystal": {"r²SCAN": 6.5, "PBEsol": 6.6, "RPBE": 7.8, "spread": 1.3}}}}, "structures": {"of": "the Al interstitial, at the interface, relaxed in r²SCAN", "cell_A": [[6.0007, 6.0007, 0.0], [-12.0015, 6.0007, 0.0], [-1.7239, -0.3663, 21.6312]], "interface_at_z_A": 10.82, "symbols": "Cu Cu Cu Cu Cu Cu Ti Ti Ti Ti Ti Ti Ti Ti Ti Ti Ti Ti Ti Ti Ti Al Al Al Al Al Al Al Al Al Al Al Al Cu Cu Cu Cu Cu Cu Cu Cu Cu Cu Cu Cu Cu Cu Cu Cu Cu Cu Cu Cu Cu Cu Cu Cu Ti Ti Ti Ti Ti Ti Ti Ti Ti Ti Ti Ti Ti Ti Ti Ti Ti Ti Ti Ti Ti Ti Ti Ti Ti Ti Ti Ti Ti Ti Ti Ti Ti Ti Ti Ti Ti Ti Ti Ti Ti Ti Ti Ti Ti Al Al Al Al Al Al Al Al Al Al Al Al Al Al Al Al Al Al Al Al Al Al Al Al Al Al Al Al Al Al Al Al Al Al Al Al Al Al Al Al Al Al Al Al Al Al Al Al Al", "lowest_form_A": [[-4.83, 5.66, 0.28], [-3.94, 8.69, 21.19], [-8.02, 9.75, 20.71], [-11.01, 6.67, 20.82], [-2.58, 4.21, 20.7], [0.56, 7.34, 20.68], [3.6, 5.19, 18.62], [-7.49, 8.6, 18.37], [0.92, 6.16, 18.39], [1.77, 3.11, 19.14], [-9.32, 6.45, 18.86], [-2.06, 6.85, 19.25], [-0.96, 4.06, 18.81], [-0.3, 1.35, 18.57], [-5.5, 10.45, 19.29], [-4.8, 7.58, 18.87], [-3.84, 4.97, 18.5], [-3.01, 1.9, 19.3], [-6.55, 5.34, 19.23], [-6.14, 2.64, 18.61], [-8.75, 3.72, 18.66], [-6.83, 7.6, 20.86], [-7.43, 2.85, 21.2], [-4.1, 6.19, 21.25], [-4.16, 10.4, 0.41], [-1.38, 0.16, 21.08], [-7.83, 8.62, 0.28], [-9.13, 5.1, 21.09], [-0.52, 2.74, 21.1], [-0.83, 5.59, 21.53], [-1.54, 2.36, 0.47], [1.98, 5.35, 20.95], [-4.91, 3.7, 20.84], [-3.82, 7.8, 1.3], [-6.72, 4.51, 1.48], [-10.02, 7.77, 1.39], [-6.87, 10.85, 1.3], [2.04, 7.74, 1.38], [-1.0, 4.81, 1.38], [-6.93, 4.77, 3.83], [-3.97, 7.82, 3.75], [-6.89, 10.71, 3.71], [-9.9, 7.75, 3.76], [-0.96, 4.77, 3.77], [-3.9, 1.75, 3.78], [-3.98, 7.79, 6.16], [-6.9, 4.75, 6.21], [-9.96, 7.79, 6.17], [-6.92, 10.73, 6.14], [-3.91, 1.75, 6.17], [-0.97, 4.8, 6.16], [-6.95, 4.65, 8.68], [-3.92, 7.84, 8.65], [-6.87, 10.79, 8.66], [-10.05, 7.75, 8.64], [-1.04, 5.1, 8.55], [-3.64, 1.7, 8.56], [-3.29, 1.38, 11.38], [-8.27, 9.65, 12.43], [-0.02, 7.62, 12.15], [1.42, 4.95, 11.99], [-10.29, 7.88, 11.46], [-3.01, 7.99, 11.72], [-1.37, 5.52, 11.4], [-0.94, 2.62, 12.13], [-6.84, 11.83, 11.74], [-5.57, 9.2, 11.28], [-4.89, 6.15, 12.39], [-3.56, 4.01, 12.1], [-7.38, 7.3, 12.07], [-6.98, 4.44, 11.51], [-9.67, 4.97, 12.16], [3.81, 5.76, 14.08], [-7.16, 8.35, 14.67], [1.15, 6.09, 14.42], [1.53, 3.36, 14.11], [-9.33, 6.93, 14.05], [-2.08, 6.98, 14.04], [-0.94, 4.53, 14.05], [0.01, 1.22, 14.46], [-5.75, 10.6, 14.01], [-4.58, 8.18, 14.04], [-3.57, 4.89, 14.7], [-3.16, 2.24, 14.1], [-6.88, 5.73, 14.2], [-5.62, 3.42, 14.04], [-8.36, 3.58, 14.26], [-3.02, 0.62, 16.53], [-8.67, 9.95, 16.17], [-0.28, 7.56, 16.06], [0.73, 4.23, 16.62], [-10.2, 7.72, 16.62], [-2.9, 7.89, 16.7], [-1.73, 5.42, 16.65], [-1.44, 2.75, 16.32], [-12.5, 5.42, 16.67], [-5.37, 9.02, 16.64], [-5.08, 6.38, 16.33], [-4.14, 3.01, 16.7], [-7.71, 6.57, 16.69], [-6.65, 4.16, 16.58], [-9.85, 5.08, 16.17], [-2.84, 9.73, 2.59], [-4.9, 5.77, 2.72], [0.03, 8.59, 2.7], [-7.89, 6.68, 2.36], [3.02, 3.82, 2.56], [-10.82, 5.69, 2.66], [-5.98, 8.68, 2.42], [4.11, 6.75, 2.62], [-2.99, 3.79, 2.57], [1.08, 5.73, 2.64], [0.04, 2.77, 2.63], [-1.95, 6.78, 2.58], [-6.02, 6.84, 5.0], [-1.88, 8.7, 4.95], [-3.04, 5.73, 4.92], [-4.89, 9.81, 4.96], [0.01, 0.8, 4.91], [-7.9, 8.72, 4.95], [-8.95, 5.75, 4.98], [1.11, 3.83, 4.96], [0.04, 6.82, 4.97], [-1.87, 2.73, 4.95], [3.02, 5.66, 4.91], [-4.88, 3.8, 4.98], [-2.96, 9.82, 7.19], [-4.97, 5.81, 7.38], [-5.88, 2.72, 7.37], [-7.88, 6.84, 7.34], [3.1, 3.73, 7.36], [-10.91, 5.76, 7.21], [-5.96, 8.75, 7.5], [-1.83, 0.76, 7.12], [-3.05, 3.9, 7.27], [1.2, 5.65, 7.27], [-0.01, 2.79, 7.29], [-1.92, 6.91, 7.14], [-5.93, 6.78, 9.83], [-1.41, 7.87, 9.6], [-3.46, 5.74, 9.76], [-4.96, 11.62, 9.88], [-0.88, 1.32, 9.54], [-7.93, 8.77, 9.81], [-8.5, 6.22, 9.95], [0.56, 3.68, 9.8], [0.7, 6.4, 9.82], [-2.3, 3.43, 9.84], [3.03, 5.26, 9.74], [-5.03, 3.27, 9.94], [-3.16, 9.78, 9.82]], "top_of_the_easiest_route_A": [[-4.83, 5.66, 0.28], [-3.94, 8.69, 21.19], [-8.02, 9.75, 20.71], [-11.01, 6.67, 20.82], [-2.58, 4.21, 20.7], [0.56, 7.34, 20.68], [3.6, 5.19, 18.62], [-7.49, 8.6, 18.37], [0.92, 6.16, 18.39], [1.77, 3.11, 19.14], [-9.32, 6.45, 18.86], [-2.06, 6.85, 19.25], [-0.96, 4.06, 18.81], [-0.3, 1.35, 18.57], [-5.5, 10.45, 19.29], [-4.8, 7.58, 18.87], [-3.84, 4.97, 18.5], [-3.01, 1.9, 19.3], [-6.55, 5.34, 19.23], [-6.14, 2.64, 18.61], [-8.75, 3.72, 18.66], [-6.83, 7.6, 20.86], [-7.43, 2.85, 21.2], [-4.1, 6.19, 21.25], [-4.16, 10.4, 0.41], [-1.38, 0.16, 21.08], [-7.83, 8.62, 0.28], [-9.13, 5.1, 21.09], [-0.52, 2.74, 21.1], [-0.83, 5.59, 21.53], [-1.54, 2.36, 0.47], [1.98, 5.35, 20.95], [-4.91, 3.7, 20.84], [-3.78, 7.8, 1.29], [-6.68, 4.5, 1.47], [-9.96, 7.77, 1.42], [-6.82, 10.83, 1.32], [2.14, 7.68, 1.38], [-0.89, 4.78, 1.38], [-6.84, 4.74, 3.8], [-3.88, 7.8, 3.73], [-6.8, 10.7, 3.76], [-9.81, 7.72, 3.85], [-0.87, 4.78, 3.74], [-3.8, 1.73, 3.77], [-3.87, 7.8, 6.17], [-6.72, 4.68, 6.18], [-9.82, 7.69, 6.38], [-6.8, 10.72, 6.21], [-3.78, 1.74, 6.15], [-0.91, 4.93, 6.08], [-6.79, 4.69, 8.76], [-3.84, 7.92, 8.76], [-6.78, 10.85, 8.73], [-11.45, 7.22, 8.29], [-1.02, 5.07, 8.53], [-3.61, 1.72, 8.56], [-3.39, 1.4, 11.4], [-8.16, 9.17, 12.75], [-0.06, 7.6, 12.15], [1.67, 4.83, 11.92], [-10.41, 7.89, 11.62], [-3.1, 7.95, 11.64], [-1.34, 5.5, 11.4], [-1.02, 2.57, 12.2], [-7.09, 11.46, 11.73], [-5.56, 9.05, 11.2], [-5.1, 6.23, 12.25], [-3.56, 4.05, 12.12], [-8.02, 6.63, 11.41], [-6.95, 4.19, 11.62], [-9.79, 4.79, 12.37], [3.68, 5.63, 14.04], [-7.14, 8.24, 14.84], [1.09, 6.08, 14.36], [1.43, 3.32, 14.15], [-9.45, 6.88, 14.09], [-2.12, 6.98, 14.0], [-1.02, 4.53, 14.06], [-0.11, 1.15, 14.49], [-5.85, 10.54, 14.12], [-4.6, 8.21, 14.02], [-3.64, 4.93, 14.67], [-3.21, 2.22, 14.12], [-6.99, 5.77, 14.05], [-5.64, 3.44, 14.04], [-8.35, 3.57, 14.38], [-3.07, 0.6, 16.5], [-8.72, 9.9, 16.19], [-0.3, 7.56, 16.04], [0.7, 4.24, 16.62], [-10.26, 7.71, 16.64], [-2.92, 7.86, 16.69], [-1.77, 5.42, 16.64], [-1.48, 2.74, 16.33], [-12.55, 5.41, 16.7], [-5.38, 9.03, 16.7], [-5.14, 6.39, 16.29], [-4.16, 3.02, 16.69], [-7.76, 6.52, 16.71], [-6.65, 4.16, 16.57], [-9.91, 5.07, 16.2], [-2.78, 9.74, 2.56], [-4.79, 5.72, 2.7], [0.14, 8.58, 2.66], [-7.83, 6.67, 2.39], [3.12, 3.78, 2.63], [-10.77, 5.7, 2.68], [-5.92, 8.66, 2.41], [4.21, 6.73, 2.64], [-2.88, 3.75, 2.56], [1.18, 5.69, 2.63], [0.12, 2.73, 2.65], [-1.87, 6.78, 2.53], [-5.88, 6.83, 4.92], [-1.79, 8.68, 4.9], [-2.95, 5.75, 4.89], [-4.81, 9.77, 4.94], [0.16, 0.78, 5.03], [-7.8, 8.71, 5.0], [-8.85, 5.67, 4.98], [1.25, 3.83, 4.93], [0.14, 6.86, 4.93], [-1.73, 2.7, 4.91], [3.15, 5.66, 4.96], [-4.75, 3.77, 4.96], [-2.59, 9.6, 7.3], [-4.8, 5.8, 7.34], [-5.75, 2.7, 7.38], [-7.48, 6.79, 7.09], [3.24, 3.71, 7.43], [-10.56, 5.32, 7.23], [-5.82, 8.81, 7.54], [-1.7, 0.83, 7.18], [-2.93, 3.87, 7.23], [1.29, 5.66, 7.23], [0.02, 3.1, 7.18], [-1.84, 6.92, 7.17], [-6.08, 6.94, 9.56], [-1.41, 7.98, 9.62], [-3.53, 5.76, 9.79], [-4.97, 11.66, 10.15], [-1.14, 1.24, 9.85], [-8.07, 9.15, 10.17], [-9.2, 7.23, 8.94], [0.49, 3.6, 9.81], [0.64, 6.39, 9.82], [-2.32, 3.47, 9.86], [2.94, 5.43, 9.51], [-5.0, 3.24, 9.97], [-3.01, 10.09, 9.87]]}, "notes_on_the_results": {"doubts": ["For the Al interstitial, at the interface: in this narrow cell it can travel through its periodic image, by a closed row of displaced atoms or by leaving a part of itself behind, which is no lone defect's route. Such forms, and the hops whose proposed paths do so, were set aside. ", "For the Al interstitial, at the interface: its route along [010] passes a form with an atom on another element's site, and such routes weren't sought systematically.", "For the Al interstitial, at the interface: its route along [-100] passes a form with an atom on another element's site, and such routes weren't sought systematically.", "For the Al interstitial, at the interface: in r²SCAN, the cell without the defect is magnetic, which may be an artefact.", "For the Al interstitial, at the interface: the final single point at its lowest form is magnetic, which lowers it by 0.08 eV in r²SCAN, and it wasn't relaxed in that state.", "For the Al interstitial, at the interface: the final single point at its highest point along [010] is magnetic, which lowers it by 0.09 eV in r²SCAN, and it wasn't relaxed in that state.", "For the Al interstitial, at the interface: its highest hop along [010] moves 5 atoms at once, by 8.3 Å in all, in a cell only 8.5 Å wide, so its barrier may depend on that width.", "For the Al interstitial, at the interface: the final single point at its highest point along [-100] is magnetic, which lowers it by 0.09 eV in r²SCAN, and it wasn't relaxed in that state.", "For the Al interstitial, at the interface: its highest hop along [-100] moves 5 atoms at once, by 8.3 Å in all, in a cell only 8.5 Å wide, so its barrier may depend on that width.", "For the Al interstitial, in the perfect crystal: its lowest form has an atom on another element's site, and might come apart."]}, "run_times": ["search for forms and paths on the learned potential PET-MAD, 3 runs (151 atoms): 701 to 3,198 s each on 16 vCPUs (AMD EPYC, Intel Xeon).", "r²SCAN relaxations of forms, paths and saddles in the DFT code, 84 runs (97 to 151 atoms): 126 to 13,961 s each on 8 vCPUs (AMD EPYC, AMD EPYC 9755, Intel Xeon).", "search for forms and paths on the learned potential PET-MAD, 32 runs (97 to 151 atoms): 2 to 3,269 s each on 8 vCPUs (AMD EPYC, Intel Xeon).", "r²SCAN single point, with a search for lower electronic states, in the DFT code, 15 runs (151 atoms): 183 to 248 s each on one H100.", "PBEsol stresses of the perfect crystal, for its lattice, in the DFT code (6 atoms): 51 s on 16 vCPUs (AMD EPYC).", "PBEsol single point, with a search for lower electronic states, in the DFT code, 2 runs (151 atoms): 21 to 31 s each on one H100.", "RPBE stresses of the perfect crystal, for its lattice, in the DFT code (6 atoms): 49 s on 16 vCPUs (AMD EPYC).", "RPBE single point, with a search for lower electronic states, in the DFT code, 2 runs (151 atoms): 26 to 35 s each on one H100.", "r²SCAN single point, with a search for lower electronic states, in the DFT code (150 atoms): 186 s on one H200.", "PBEsol single point, with a search for lower electronic states, in the DFT code (150 atoms): 24 s on one H200.", "RPBE single point, with a search for lower electronic states, in the DFT code (150 atoms): 48 s on one H200.", "r²SCAN single point, with a search for lower electronic states, in the DFT code, 6 runs (96 to 97 atoms): 247 to 545 s each on 8 vCPUs (AMD EPYC, Intel Xeon).", "PBEsol single point, with a search for lower electronic states, in the DFT code, 3 runs (96 to 97 atoms): 120 to 223 s each on 8 vCPUs (AMD EPYC, Intel Xeon).", "RPBE single point, with a search for lower electronic states, in the DFT code, 3 runs (96 to 97 atoms): 129 to 224 s each on 8 vCPUs (AMD EPYC)."]}